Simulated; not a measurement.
{"formula": "RhPdPtSb", "space_group": "P4/nmm", "property": "Mössbauer parameters", "of": {"nucleus": "121Sb"}, "method": {"name": "r²SCAN", "program": "dft", "known_error": "In our tests its isomer shifts missed 16 measured ones by 0.5 mm/s on average, and its quadrupole couplings missed 83 measured ones of various elements, three of them Sb's, by 10% in the median."}, "notes": ["The parameters are for atoms at rest. Velocities are for the γ ray of 37.13 keV. The coupling is eQVzz, for the ground level's tabulated quadrupole moment Q of −543 mb (Stone, IAEA, INDC(NDS)-0833, 2021).", "The isomer shift is against InSb, from the density at the nucleus by a straight line that is fitted to the measured shifts of 16 sites. In our tests that line put InSb itself at +0.47 mm/s, and not at zero. How well it ranks similar crystals hasn't been tested.", "Spin–orbit coupling is left out, which can move the gradients at and beside Pt and Sb. In our tests it moved some heavy elements' by next to nothing, and Bi's in Bi₂Se₃ by over half."], "values": {"sites": {"Sb": {"isomer_shift_mm_per_s": 2.59, "quadrupole_coupling_mm_per_s": 0.25, "Vzz_1e21_V_per_m2": -0.58, "asymmetry": 0, "Vzz_axis": "along c"}}}, "structure": {"origin_choice": 2, "cell": {"a": 4.15, "c": 7.401}, "sites": [["Rh", "2a", 0.75, 0.25, 0], ["Pd", "2c", 0.25, 0.25, 0.2525], ["Pt", "2b", 0.75, 0.25, 0.5], ["Sb", "2c", 0.25, 0.25, 0.7674]], "relaxed_in": "r²SCAN", "starting_structure": "a calculated one from the Alexandria database"}, "ground_state": {"method": "r²SCAN", "program": "dft", "energy_above_hull_meV_per_atom": 84, "magnetic_order": "none"}, "notes_on_the_results": {"notes": ["By Löwdin's projections, Sb's valence shell holds 1.52 s and 3.22 p electrons, of which the p orbital along the axis of Vzz holds 1.09 electrons, and the two across it 1.07 each on average. These counts move charge from anions to cations, so they compare only between sites with like neighbours, and to about 0.03 electron. In our tests an imbalance of under 0.2 electron followed the gradient poorly. In a few test crystals an s electron was worth about −19 mm/s of shift, and a p electron +1."]}, "run_times": {"this_property": ["r²SCAN single point with electric field gradients (8 atoms, 3,150 k-points): 12 s on 16 vCPUs (AMD EPYC).", "r²SCAN single point with electric field gradients (8 atoms, 1,440 k-points): 52 s on 4 vCPUs (Intel Xeon).", "r²SCAN single point (8 atoms, 720 k-points): 42 s on 4 vCPUs (Intel Xeon).", "Together these used 9.5 vCPU-minutes."]}}